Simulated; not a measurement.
{"formula": "C14H13BrN2O2S", "space_group": "P-1", "property": "spin–orbit splittings at the band edges", "method": {"name": "r²SCAN with spin–orbit coupling", "program": "dft", "known_error": "In our tests on 11 semiconductors with no atom heavier than tellurium, r²SCAN's split-off energies were typically 5% under the measured ones (in Carrier and Wei, arXiv:cond-mat/0403409), while its gaps are usually too narrow, and its spin splittings have had only one test against measurement (Sakano et al., arXiv:1205.3005)."}, "notes": ["The bands, and so the gap, were made self-consistent with spin–orbit coupling, with no atom moved.", "The crystal has an inversion, which with time reversal keeps every level twofold, so no band's spins are split.", "Coordinates of k are in the reciprocal axes of the conventional cell.", "The remaining notes are on the crystal's structure and ground state.", "In a crystal of molecules, the gap in r²SCAN+rVV10 was typically 35 to 45% narrower than by G₀W₀ in our tests."], "values": {"r²SCAN_gap_without_the_coupling_eV": 2.93, "r²SCAN_gap_with_the_coupling_eV": 2.93, "valence_top_at": "near k = (0.42, −0.54, 0.33)", "conduction_bottom_at": "zone-boundary point k = (0, 0, 0.5)", "valence_spin_splitting_meV": 0, "valence_spin_splitting_coefficient_α_eV_Å": 0, "conduction_spin_splitting_meV": 0, "conduction_spin_splitting_coefficient_α_eV_Å": 0}, "structure": {"cell": {"a": 5.913, "b": 9.27, "c": 12.599, "alpha": 96.75, "beta": 96.78, "gamma": 92.06}, "sites": [["C", "2i", 0.0495, 0.2572, 0.4884], ["C", "2i", 0.0615, 0.1017, 0.3204], ["C", "2i", 0.1492, 0.9646, 0.6676], ["C", "2i", 0.1592, 0.2118, 0.3999], ["C", "2i", 0.1618, 0.8077, 0.5036], ["C", "2i", 0.1779, 0.0671, 0.2264], ["C", "2i", 0.2336, 0.5652, 0.711], ["C", "2i", 0.2616, 0.9193, 0.5801], ["C", "2i", 0.2594, 0.3515, 0.8177], ["C", "2i", 0.2912, 0.5648, 0.0997], ["C", "2i", 0.3611, 0.4769, 0.788], ["C", "2i", 0.3786, 0.2684, 0.8878], ["C", "2i", 0.3964, 0.6893, 0.0721], ["C", "2i", 0.4141, 0.4821, 0.1688], ["H", "2i", 0.0541, 0.529, 0.6939], ["H", "2i", 0.0844, 0.3181, 0.7858], ["H", "2i", 0.126, 0.3425, 0.5494], ["H", "2i", 0.1165, 0.5329, 0.068], ["H", "2i", 0.227, 0.0498, 0.7286], ["H", "2i", 0.2446, 0.6802, 0.743], ["H", "2i", 0.3226, 0.2639, 0.3917], ["H", "2i", 0.3242, 0.1392, 0.2188], ["H", "2i", 0.2943, 0.173, 0.9108], ["H", "2i", 0.3063, 0.5569, 0.6346], ["H", "2i", 0.3327, 0.3838, 0.1888], ["H", "2i", 0.3702, 0.0258, 0.07], ["H", "2i", 0.4263, 0.9693, 0.5728], ["O", "2i", 0.0176, 0.7364, 0.9569], ["O", "2i", 0.3806, 0.8423, 0.9094], ["N", "2i", 0.1115, 0.9614, 0.1526], ["N", "2i", 0.2274, 0.9575, 0.0648], ["S", "2i", 0.2424, 0.801, 0.9897], ["Br", "2i", 0.321, 0.7373, 0.3869]], "relaxed_in": "r²SCAN+rVV10", "starting_structure": "a measured one from the Crystallography Open Database"}, "ground_state": {"method": "r²SCAN+rVV10", "program": "dft", "energy_above_hull_meV_per_atom": 293, "magnetic_order": "none"}, "notes_on_the_results": {"notes": ["Without the coupling, neither edge is a threefold level that lies clear of the other bands, so no split-off energy is given."]}, "run_times": {"this_property": ["r²SCAN single point, 2 runs (66 atoms): 11 s (16 k-points) and 30 s (72 k-points) on 16 vCPUs (Intel Xeon).", "r²SCAN single point with band energies, 3 runs (66 atoms, 16 k-points): from 31 s (bands at 60 k-points) to 57 s (bands at 87 k-points) on 16 vCPUs (Intel Xeon), summing to 2.1 min.", "r²SCAN+SOC single point with band energies (66 atoms, 16 k-points, with a search for the band edges over many further k-points): 71 s on 16 vCPUs (Intel Xeon).", "Together these used 63 vCPU-minutes."]}}